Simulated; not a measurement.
{"series": "Pt on Ba's site in different crystals", "what_changes": "the host, in order of its band gap", "about": "These values are gathered from the members' own records, and the series may have further members that aren't given here. A pair of members is compared in the methods that have both. The methods disagree on it if two put it in opposite orders, each by more than any stated margin, and it's otherwise too close to tell if one is within that margin. Signs are counted likewise. A percentage is null where the mean size is within the margin. Agreement between methods doesn't show that they're right.", "quantities": [{"quantity": "the donor level, at which it stops being positive, in eV below the conduction-band bottom", "methods_and_checks": ["Each member is one guest atom in a supercell at one k-point, corrected for the cell's size, and usually by a larger cell in r²SCAN, which in narrow gaps has four. With VASP its structures were searched for in PBEsol and relaxed in r²SCAN, with rVV10 where that is named. The hybrids HSE06 and DD-RSH-CAM, in our DFT code, start mainly from those and from each other's, and r²SCAN's levels are set against HSE06's band edges, so the three aren't independent. Spin–orbit coupling is left out. Where an element has several sites, members may be on different ones. A value that isn't settled is left out, and the members' own records have further doubts. On 104 measured levels r²SCAN was 14% of the gap off on average, which passed our mark. It missed on 3d metals on a site and in Ge. On 105 measured levels HSE06 was 13% of the gap off on average, which passed our mark. It missed on 3d metals on a site, on interstitials and in Ge. On 98 measured levels DD-RSH-CAM was 16% of the gap off on average, which passed our mark. It missed on 3d metals on a site, on interstitials, in Ge, on single acceptors, on interstitial hydrogen and on 3d metals. The tests of the method as it's run here weren't blind: the calculation, and our rules for which values count, were refined after results on those cases had been seen, though nothing was fitted to them. In earlier blind tests against measurement, all three passed our mark on hydrogen and missed it on single donors, and r²SCAN passed it on 3d metals and missed it on single acceptors. A level in the gap is never negative, so the tally of signs says nothing here."], "members": [{"member": "BaTiO3 (P4mm)", "note": "The host is probably unstable at 0 K. At a charge of +6 the larger supercell gave no usable energy for its lowest state.", "r²SCAN": 1.87, "HSE06": 2.0, "DD-RSH-CAM": 2.51}, {"member": "BaTiO3 (R3m)", "r²SCAN": 2.21, "HSE06": 2.46, "DD-RSH-CAM": 3.01}], "agreement": {"margin": 0.05, "all methods": {"on_each_member's_sign": {"agree": 2, "disagree": 0}, "on_each_pair's_order": {"agree": 1, "disagree": 0}}, "HSE06 against r²SCAN": {"on_each_member's_sign": {"agree": 2, "disagree": 0}, "on_each_pair's_order": {"agree": 1, "disagree": 0}, "mean_difference": 0.19, "mean_absolute_difference_as_percent_of_the_mean_size": 9.3, "mean_absolute_difference_in_changes_between_members_as_percent_of_their_mean_size": 35.3}, "DD-RSH-CAM against r²SCAN": {"on_each_member's_sign": {"agree": 2, "disagree": 0}, "on_each_pair's_order": {"agree": 1, "disagree": 0}, "mean_difference": 0.72, "mean_absolute_difference_as_percent_of_the_mean_size": 35.3, "mean_absolute_difference_in_changes_between_members_as_percent_of_their_mean_size": 47.1}}}, {"quantity": "formation energy from the elements at 0 K, with the Fermi level in mid-gap, in eV", "methods_and_checks": ["The guest comes from its element at 0 K, and any atom that it replaces returns to its own, so no compound limits their chemical potentials. The Fermi level is in the middle of HSE06's gap, and each method has its own lowest charge there. The elements have r²SCAN's structures and magnetic orders in each method, but for weak moments and moves worth under 0.05 eV, and any change that r²SCAN found in a larger supercell is added in each. Unless it's noted otherwise, the r²SCAN and rev-vdW-DF2 values are VASP's, shifted by our DFT code's difference from it on single points in r²SCAN. The HSE06 value comes from the same code and supercells as its levels, with no dispersion forces. The rev-vdW-DF2 value comes from single points in VASP on r²SCAN's structures and spins, at each charge within 0.5 eV of the lowest in r²SCAN. HSE06's and rev-vdW-DF2's formation energies haven't been checked against measurements."], "members": [{"member": "BaTiO3 (P4mm)", "note": "The host is probably unstable at 0 K. At a charge of +6 the larger supercell gave no usable energy for its lowest state.", "r²SCAN": 7.78, "rev-vdW-DF2": 7.84}, {"member": "BaTiO3 (R3m)", "r²SCAN": 8.14, "rev-vdW-DF2": 8.18}], "agreement": {"margin": 0.1, "rev-vdW-DF2 against r²SCAN": {"on_each_member's_sign": {"agree": 2, "disagree": 0}, "on_each_pair's_order": {"agree": 1, "disagree": 0}, "mean_difference": 0.05, "mean_absolute_difference_as_percent_of_the_mean_size": 0.6, "mean_absolute_difference_in_changes_between_members_as_percent_of_their_mean_size": 5.6}}}]}